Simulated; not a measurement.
{"formula": "Cs2B12Br12", "space_group": "R-3", "property": "spin–orbit splittings at the band edges", "method": {"name": "r²SCAN with spin–orbit coupling", "program": "dft", "known_error": "In our tests on 11 semiconductors with no atom heavier than tellurium, r²SCAN's split-off energies were typically 5% under the measured ones (in Carrier and Wei, arXiv:cond-mat/0403409), while its gaps are usually too narrow, and its spin splittings have had only one test against measurement (Sakano et al., arXiv:1205.3005)."}, "notes": ["The bands, and so the gap, were made self-consistent with spin–orbit coupling, with no atom moved.", "The crystal has an inversion, which with time reversal keeps every level twofold, so no band's spins are split.", "Coordinates of k are in the reciprocal axes of the conventional cell.", "The remaining notes are on the crystal's structure and ground state.", "The gap in r²SCAN+rVV10 is typically 20 to 30% too narrow, by our tests."], "caution": "The crystal's structure or ground state is in some doubt; see the notes after the results.", "values": {"r²SCAN_gap_without_the_coupling_eV": 3.18, "r²SCAN_gap_with_the_coupling_eV": 3.17, "valence_top_at": "zone-boundary point k = (0, 0, 1.5)", "conduction_bottom_at": "Γ", "valence_spin_splitting_meV": 0, "valence_spin_splitting_coefficient_α_eV_Å": 0, "conduction_spin_splitting_meV": 0, "conduction_spin_splitting_coefficient_α_eV_Å": 0}, "structure": {"cell": {"a": 9.692, "c": 22.822}, "sites": [["Cs", "6c", 0, 0, 0.088], ["B", "18f", 0.0283, 0.1178, 0.5591], ["B", "18f", 0.0456, 0.1895, 0.4858], ["Br", "18f", 0.0245, 0.7635, 0.2018], ["Br", "18f", 0.0556, 0.2505, 0.6275]], "relaxed_in": "r²SCAN+rVV10", "starting_structure": "a calculated one from the Materials Cloud three-dimensional crystals database, as copied in the data set Massive Atomic Diversity"}, "ground_state": {"method": "r²SCAN+rVV10", "program": "dft", "energy_above_hull_meV_per_atom": 13, "magnetic_order": "none"}, "notes_on_the_results": {"notes": ["Without the coupling, neither edge is a threefold level that lies clear of the other bands, so no split-off energy is given.", "The remaining notes are on the crystal's structure and ground state.", "The crystal lies 13 meV per atom above another structure of this formula, one from the Materials Project in space group R-3 too but with its atoms arranged differently."]}, "run_times": {"this_property": ["r²SCAN single point (26 atoms, 16 k-points): 13 s on 4 vCPUs (AMD EPYC).", "r²SCAN single point (26 atoms, 4×4×4 k-mesh): 7 s on 16 vCPUs (AMD EPYC).", "r²SCAN single point with band energies (26 atoms, 16 k-points, bands at 38 k-points): 10 s on 16 vCPUs (AMD EPYC).", "r²SCAN single point with band energies (26 atoms, 16 k-points, bands at 6 k-points): 13 s on 4 vCPUs (AMD EPYC).", "r²SCAN+SOC single point with band energies (26 atoms, 16 k-points, with a search for the band edges over many further k-points): 14 s on 16 vCPUs (AMD EPYC).", "Together these used 10 vCPU-minutes."]}}